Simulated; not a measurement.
{"series": "an adatom's exchange into the top layer, as the crystal changes (dopant: Al; its sublattice: cation sites; face: (110); cover: none)", "what_changes": "the crystal", "about": "These values are gathered from the members' own records, and the series may have further members that aren't given here. A pair of members is compared in the methods that have both. The methods disagree on it if two put it in opposite orders, each by more than any stated margin, and it's otherwise too close to tell if one is within that margin. Signs are counted likewise. A percentage is null where the mean size is within the margin. Agreement between methods doesn't show that they're right.", "quantities": [{"quantity": "the barrier from the lowest earlier minimum on the surface to the saddle, in eV", "methods_and_checks": ["Plane-wave PAW DFT on slabs in the DFT code, with no zero-point terms. A learned potential proposed the structures, r²SCAN+rVV10 converged them, and any other method is a single point on those. This sort of step hasn't been checked against measurements. Where 17 of our saddles' energies from the gas were set against experiments, mostly for small molecules on silicon and metals, r²SCAN+rVV10 was off by 0.38 eV on average (70% of their mean size), and too low in 16. On the same structures the error was 0.30 eV (55%) in rev-vdW-DF2, 0.28 eV (51%) in RPBE. RPBE has no dispersion term, so can put a state that dispersion binds, as it does a large adsorbed molecule, far too high. The methods' agreement is therefore also counted without it."], "members": [{"member": "GaAs", "r²SCAN+rVV10": 0.89, "HSE06-D3(BJ)": 0.9, "rev-vdW-DF2": 0.78, "RPBE": 0.81}, {"member": "GaP", "note": "No path was found."}, {"member": "GaSb", "note": "Its own record lists a doubt. ", "r²SCAN+rVV10": 0.76, "HSE06-D3(BJ)": 0.77, "rev-vdW-DF2": 0.57, "RPBE": 0.57}, {"member": "InAs", "note": "Its own record lists a doubt. The program warned of one of its states in HSE06-D3(BJ).", "r²SCAN+rVV10": 0.61, "HSE06-D3(BJ)": 0.66, "rev-vdW-DF2": 0.59, "RPBE": 0.57}, {"member": "InP", "r²SCAN+rVV10": 0.81, "HSE06-D3(BJ)": 0.83, "rev-vdW-DF2": 0.75, "RPBE": 0.78}], "agreement": {"margin": 0.03, "all methods but RPBE": {"on_each_member's_sign": {"agree": 4, "disagree": 0}, "on_each_pair's_order": {"agree": 4, "disagree": 0, "too_close_to_tell": 2}}, "all methods": {"on_each_member's_sign": {"agree": 4, "disagree": 0}, "on_each_pair's_order": {"agree": 4, "disagree": 0, "too_close_to_tell": 2}}, "HSE06-D3(BJ) against r²SCAN+rVV10": {"on_each_member's_sign": {"agree": 4, "disagree": 0}, "on_each_pair's_order": {"agree": 6, "disagree": 0}, "mean_difference": 0.0225, "mean_absolute_difference_as_percent_of_the_mean_size": 2.9, "mean_absolute_difference_in_changes_between_members_as_percent_of_their_mean_size": 14.6}, "rev-vdW-DF2 against r²SCAN+rVV10": {"on_each_member's_sign": {"agree": 4, "disagree": 0}, "on_each_pair's_order": {"agree": 4, "disagree": 0, "too_close_to_tell": 2}, "mean_difference": -0.095, "mean_absolute_difference_as_percent_of_the_mean_size": 12.4, "mean_absolute_difference_in_changes_between_members_as_percent_of_their_mean_size": 62.9}, "RPBE against r²SCAN+rVV10": {"on_each_member's_sign": {"agree": 4, "disagree": 0}, "on_each_pair's_order": {"agree": 4, "disagree": 0, "too_close_to_tell": 2}, "mean_difference": -0.085, "mean_absolute_difference_as_percent_of_the_mean_size": 11.1, "mean_absolute_difference_in_changes_between_members_as_percent_of_their_mean_size": 58.4}}}, {"quantity": "the largest rise on the whole way from the reactants to the products, any desorption included, in eV", "methods_and_checks": ["Plane-wave PAW DFT on slabs in the DFT code, with no zero-point terms. A learned potential proposed the structures, r²SCAN+rVV10 converged them, and any other method is a single point on those. This sort of step hasn't been checked against measurements. Where 17 of our saddles' energies from the gas were set against experiments, mostly for small molecules on silicon and metals, r²SCAN+rVV10 was off by 0.38 eV on average (70% of their mean size), and too low in 16. On the same structures the error was 0.30 eV (55%) in rev-vdW-DF2, 0.28 eV (51%) in RPBE. RPBE has no dispersion term, so can put a state that dispersion binds, as it does a large adsorbed molecule, far too high. The methods' agreement is therefore also counted without it."], "members": [{"member": "GaAs", "r²SCAN+rVV10": 0.89, "HSE06-D3(BJ)": 0.9, "rev-vdW-DF2": 0.78, "RPBE": 0.81}, {"member": "GaP", "note": "No path was found."}, {"member": "GaSb", "note": "Its own record lists a doubt. ", "r²SCAN+rVV10": 0.76, "HSE06-D3(BJ)": 0.77, "rev-vdW-DF2": 0.57, "RPBE": 0.57}, {"member": "InAs", "note": "Its own record lists a doubt. The program warned of one of its states in HSE06-D3(BJ).", "r²SCAN+rVV10": 0.61, "HSE06-D3(BJ)": 0.66, "rev-vdW-DF2": 0.59, "RPBE": 0.57}, {"member": "InP", "r²SCAN+rVV10": 0.81, "HSE06-D3(BJ)": 0.83, "rev-vdW-DF2": 0.75, "RPBE": 0.78}], "agreement": {"margin": 0.03, "all methods but RPBE": {"on_each_member's_sign": {"agree": 4, "disagree": 0}, "on_each_pair's_order": {"agree": 4, "disagree": 0, "too_close_to_tell": 2}}, "all methods": {"on_each_member's_sign": {"agree": 4, "disagree": 0}, "on_each_pair's_order": {"agree": 4, "disagree": 0, "too_close_to_tell": 2}}, "HSE06-D3(BJ) against r²SCAN+rVV10": {"on_each_member's_sign": {"agree": 4, "disagree": 0}, "on_each_pair's_order": {"agree": 6, "disagree": 0}, "mean_difference": 0.0225, "mean_absolute_difference_as_percent_of_the_mean_size": 2.9, "mean_absolute_difference_in_changes_between_members_as_percent_of_their_mean_size": 14.6}, "rev-vdW-DF2 against r²SCAN+rVV10": {"on_each_member's_sign": {"agree": 4, "disagree": 0}, "on_each_pair's_order": {"agree": 4, "disagree": 0, "too_close_to_tell": 2}, "mean_difference": -0.095, "mean_absolute_difference_as_percent_of_the_mean_size": 12.4, "mean_absolute_difference_in_changes_between_members_as_percent_of_their_mean_size": 62.9}, "RPBE against r²SCAN+rVV10": {"on_each_member's_sign": {"agree": 4, "disagree": 0}, "on_each_pair's_order": {"agree": 4, "disagree": 0, "too_close_to_tell": 2}, "mean_difference": -0.085, "mean_absolute_difference_as_percent_of_the_mean_size": 11.1, "mean_absolute_difference_in_changes_between_members_as_percent_of_their_mean_size": 58.4}}}, {"quantity": "the reaction energy, in eV", "methods_and_checks": ["Plane-wave PAW DFT on slabs in the DFT code, with no zero-point terms. A learned potential proposed the structures, r²SCAN+rVV10 converged them, and any other method is a single point on those. This sort of step hasn't been checked against measurements. Where 17 of our saddles' energies from the gas were set against experiments, mostly for small molecules on silicon and metals, r²SCAN+rVV10 was off by 0.38 eV on average (70% of their mean size), and too low in 16. On the same structures the error was 0.30 eV (55%) in rev-vdW-DF2, 0.28 eV (51%) in RPBE. RPBE has no dispersion term, so can put a state that dispersion binds, as it does a large adsorbed molecule, far too high. The methods' agreement is therefore also counted without it."], "members": [{"member": "GaAs", "r²SCAN+rVV10": -0.57, "HSE06-D3(BJ)": -0.68, "rev-vdW-DF2": -0.59, "RPBE": -0.65}, {"member": "GaP", "r²SCAN+rVV10": -0.65, "HSE06-D3(BJ)": -0.75, "rev-vdW-DF2": -0.71, "RPBE": -0.76}, {"member": "GaSb", "note": "Its own record lists a doubt. ", "r²SCAN+rVV10": -0.35, "HSE06-D3(BJ)": -0.38, "rev-vdW-DF2": -0.37, "RPBE": -0.42}, {"member": "InAs", "note": "Its own record lists a doubt. The program warned of one of its states in HSE06-D3(BJ).", "r²SCAN+rVV10": -0.96, "HSE06-D3(BJ)": -0.93, "rev-vdW-DF2": -0.93, "RPBE": -0.99}, {"member": "InP", "r²SCAN+rVV10": -1.09, "HSE06-D3(BJ)": -1.1, "rev-vdW-DF2": -1.1, "RPBE": -1.13}], "agreement": {"margin": 0.03, "all methods but RPBE": {"on_each_member's_sign": {"agree": 5, "disagree": 0}, "on_each_pair's_order": {"agree": 10, "disagree": 0}}, "all methods": {"on_each_member's_sign": {"agree": 5, "disagree": 0}, "on_each_pair's_order": {"agree": 10, "disagree": 0}}, "HSE06-D3(BJ) against r²SCAN+rVV10": {"on_each_member's_sign": {"agree": 5, "disagree": 0}, "on_each_pair's_order": {"agree": 10, "disagree": 0}, "mean_difference": -0.044, "mean_absolute_difference_as_percent_of_the_mean_size": 7.7, "mean_absolute_difference_in_changes_between_members_as_percent_of_their_mean_size": 19.8}, "rev-vdW-DF2 against r²SCAN+rVV10": {"on_each_member's_sign": {"agree": 5, "disagree": 0}, "on_each_pair's_order": {"agree": 10, "disagree": 0}, "mean_difference": -0.016, "mean_absolute_difference_as_percent_of_the_mean_size": 3.9, "mean_absolute_difference_in_changes_between_members_as_percent_of_their_mean_size": 10.2}, "RPBE against r²SCAN+rVV10": {"on_each_member's_sign": {"agree": 5, "disagree": 0}, "on_each_pair's_order": {"agree": 10, "disagree": 0}, "mean_difference": -0.066, "mean_absolute_difference_as_percent_of_the_mean_size": 9.1, "mean_absolute_difference_in_changes_between_members_as_percent_of_their_mean_size": 10.7}}}]}